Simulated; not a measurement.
{"formula": "Tl2O", "space_group": "R-3m", "property": "refractive index and optical absorption", "method": {"name": "r²SCAN+rVV10 by independent particles, moved to HSE06's gap, without excitons, local fields, phonons or spin–orbit coupling", "program": "dft", "known_error": "In our tests on 54 crystals with direct gaps over 1.2 eV, it missed the refractive index measured below the gap by 3% on average, while Abbe numbers were about a quarter too high, and absorption near the edge was often only half the measured."}, "notes": ["Local fields would lower the index and the absorption most for light polarised perpendicular to its layers. In our tests on four layered semiconductors, that index less the one within the layers was 0.2 to 0.6 too high, so a large birefringence may be half the real one, and a small one many times too small or of the wrong sign.", "The onsets share the error of HSE06's gap. In our tests on 150 semiconductors to which it gave 1 to 4 eV, HSE06 missed the measured gap by 0.3 eV on average, and was up to about 1 eV too narrow in ionic ones.", "Coordinates of k are in the reciprocal axes of the conventional cell.", "The remaining notes are on the crystal's structure and ground state.", "With spin–orbit coupling a gap in r²SCAN+rVV10 is usually too narrow, so it needn't be nearer the real one than the gap without."], "caution": "Some of these results are doubtful; see the notes after them.", "structure": {"cell": {"a": 3.502, "c": 38.315}, "sites": [["Tl", "6c", 0, 0, 0.1225], ["Tl", "6c", 0, 0, 0.2897], ["O", "6c", 0, 0, 0.4165]], "relaxed_in": "r²SCAN+rVV10", "starting_structure": "a measured one from the Crystallography Open Database"}, "values": {"refractive_index_at_long_wavelengths": 3.48, "electronic_permittivity": 12.1, "refractive_index_at_589_nm": 2.9, "refractive_index_at_589_nm_by_polarisation": {"across c": 2.89, "along c": 2.95}, "birefringence_at_long_wavelengths": 0.194, "birefringence_at_589_nm": 0.058, "abbe_number": null, "onset_of_direct_absorption_at_1_per_μm_eV": 1.13, "onset_above_band_gap_eV": 0.13, "onset_of_direct_absorption_at_10_per_μm_eV": 1.18, "direct_absorption_at_589_nm_per_μm": 28, "efficiency_of_an_ideal_solar_cell_0.5_μm_thick_by_direct_absorption_percent": 28.3}, "ground_state": {"method": "r²SCAN+rVV10", "program": "dft", "energy_above_hull_meV_per_atom": 0, "magnetic_order": "none"}, "notes_on_the_results": {"notes": ["Every transition is moved up by 0.21 eV, which makes the least direct gap 1.13 eV, as in HSE06. The band gap in HSE06 is 1.00 eV, and without phonons nothing is absorbed between the two.", "The transition across r²SCAN+rVV10's least direct gap, at a point near k = (0, 0.45, 0.54), is allowed: its Kane energy 2|p|²/m is 3.63 eV, as a mean over polarisations (4.8 across c and 1.3 along c).", "Up to 8 eV, the mean ε₂, smoothed, has peaks of 12 at 1.4 eV, 9.6 at 3.1 eV and 8.9 at 4.9 eV.", "Light of 589 nm lies above the direct gap, so the index there is the real part of a complex one, which we haven't tested and which can change fast with the wavelength. The mean index doesn't rise from 656 nm to 486, where it is 3.04 and 2.88, so it has no Abbe number.", "Sunlight (AM1.5G) offers 48.0 mA/cm² above the band gap of 1.00 eV, of which a film 500 nm thick on a mirror, with no reflection at its front, absorbs 43.2 by direct transitions. With only the radiative loss of a perfect absorber with that gap, a film's efficiency would be 28.3%.", "Spin–orbit coupling, which is left out, narrows the least direct gap by 0.11 eV, and may move the onsets by as much.", "The remaining notes are on the crystal's structure and ground state.", "At its size, the gap in r²SCAN+rVV10 is typically 20 to 40% too narrow, by our tests, and can be under half the real one."]}, "run_times": {"this_property": ["HSE06 single point with band energies (6 atoms, 128 k-points, bands at 4 k-points): 14 s on 16 vCPUs (AMD EPYC).", "r²SCAN+rVV10 single point with independent-particle optics, 2 runs (6 atoms, 256 k-points): 11 s (1 k-point for the optics, 10 empty bands) and 1.8 min (26 empty bands) on 4 vCPUs (AMD EPYC).", "Together these used 11 vCPU-minutes."]}}